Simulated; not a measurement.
{"material": "amorphous Tm₀.₉Ta₀.₁O₁.₆ on GaN", "family": "amorphous insulators on GaN and silicon carbide", "design": {"channel": "GaN", "host": "Tm", "guest": "Ta", "share": 0.1, "nitrogen": 0}, "what": "one periodic stack of amorphous Tm₀.₉Ta₀.₁O₁.₆ and GaN(0001), with two interfaces", "formula": "Ga120Ta4Tm36H18N120O73", "method": "Quenched from the melt with the learned potential PET-MAD, and partly relaxed in r²SCAN (our DFT code) with the channel's inner planes held. The barriers use this stack's line-up, HSE06 edges for the channel, and dielectric-dependent PBE0 edges for the vibrating glass. The channel is two mirrored halves, whose backs are capped with hydrogen and face each other across a gap.", "check_against_measurements": {"summary": "Barriers for holes were compared with 18 photoemission values from three groups, mostly of simple oxides on GaN. A change of insulator within one group's values was 0.63 eV off, against 1.03 eV for predicting no change, but among the metal oxides alone it was hardly better than predicting no change. Barriers for electrons failed the same check (1.6 eV off, no better than no change), and oxynitrides, the interface's own dipole and the other properties are unchecked.", "properties": {"barrier for holes": {"bar": "missed, with an error in a change of 0.63 eV, where 0.5 was allowed and predicting no change gives 1.03", "least_change_taken_as_resolved": "0.65 eV"}}, "failed": {"barrier for electrons": "an error in a change of 1.63 eV, against a bar of 0.50 and 1.60 for predicting no change"}}, "known_limit": "Against 12 measured cases on GaN and SiC, ten of this method's conduction edges were within about 0.8 eV, as often high as low. MgO's was about 3 eV too low, and that of an oxide of Al and Ti 1.5 eV too high. So a change in the barrier for electrons between insulators was no better than predicting none. Where our DFT code holds a lanthanide's 4f shell in the core, it uses pslibrary's PAW files with an added f projector. That projector was set by agreement with VASP, so a repeat in VASP isn't wholly independent.", "caveats": ["The learned potential treated Tm as Lu. DFT has Tm with its 4f shell in the core, so the edges leave out any 4f levels.", "By our own rule, a cell is partly crystallised if its cations' strongest Bragg peak is over half a perfect crystal's. Glassy ones have 0.15 to 0.4 of it, and some lie between.", "The hybrid's gaps of these glasses can miss those of real films by about 2 eV either way. Silica's is 9.9 eV against a measured 8.9 (Afanas'ev and Stesmans, 2000), and MgO's barriers on GaN are 2.3 eV for holes and 0.1 for electrons, against a measured 1.2 and 2.8 (Supardan and colleagues, 2019)."], "quench_ps": 14.1, "partly_crystallised": false, "strongest_bragg_peak_of_the_cations": 0.448, "barriers_ev": {"electrons": 0.985, "holes": 1.661}, "r2scan_gap_at_one_k_point_ev": 2.163, "largest_force_left_ev_angstrom": 0.534, "structure_from_learned_potential": {"lattice_angstrom": [[9.567, 5.524, 0.0], [-9.567, 5.524, 0.0], [0.0, 0.0, 45.011]], "sites_fractional": [["Ga", 0.9995, 0.4994, 0.6218], ["Ga", 0.1644, 0.8317, 0.6245], ["Ga", 0.0002, 0.999, 0.6231], ["Ga", 0.1633, 0.3314, 0.6238], ["Ga", 0.3304, 0.6632, 0.623], ["Ga", 0.3348, 0.1653, 0.6248], ["Ga", 0.4941, 0.4968, 0.623], ["Ga", 0.6609, 0.828, 0.6239], ["Ga", 0.4962, 0.9943, 0.621], ["Ga", 0.6697, 0.3344, 0.6217], ["Ga", 0.8336, 0.6659, 0.6234], ["Ga", 0.8284, 0.1607, 0.623], ["N", 0.1668, 0.6676, 0.609], ["N", 0.3296, 0.9979, 0.6091], ["N", 0.1684, 0.1665, 0.6101], ["N", 0.3292, 0.4965, 0.6086], ["N", 0.4974, 0.8285, 0.6081], ["N", 0.4986, 0.3313, 0.6094], ["N", 0.6642, 0.6633, 0.6098], ["N", 0.8305, 0.9945, 0.6094], ["N", 0.6644, 0.1643, 0.6086], ["N", 0.8336, 0.5005, 0.608], ["N", 0.9986, 0.8322, 0.6091], ["N", 0.9959, 0.3291, 0.6089], ["Ga", 0.1671, 0.6675, 0.5657], ["Ga", 0.3322, 0.9998, 0.5658], ["Ga", 0.1673, 0.1669, 0.5662], ["Ga", 0.3327, 0.4996, 0.5656], ["Ga", 0.4999, 0.8323, 0.5653], ["Ga", 0.4993, 0.3328, 0.5659], ["Ga", 0.6665, 0.6664, 0.5661], ["Ga", 0.8329, 0.999, 0.5659], ["Ga", 0.6668, 0.1665, 0.5653], ["Ga", 0.8335, 0.5004, 0.5652], ["Ga", 1.0, 0.8331, 0.5659], ["Ga", 0.9997, 0.3327, 0.5657], ["N", 0.0, 0.5, 0.5514], ["N", 0.1667, 0.8333, 0.5514], ["N", 0.0, 0.0, 0.5514], ["N", 0.1667, 0.3333, 0.5514], ["N", 0.3333, 0.6667, 0.5514], ["N", 0.3333, 0.1667, 0.5514], ["N", 0.5, 0.5, 0.5514], ["N", 0.6667, 0.8333, 0.5514], ["N", 0.5, 0.0, 0.5514], ["N", 0.6667, 0.3333, 0.5514], ["N", 0.8333, 0.6667, 0.5514], ["N", 0.8333, 0.1667, 0.5514], ["Ga", 0.0, 0.5, 0.5079], ["Ga", 0.1667, 0.8333, 0.5079], ["Ga", 0.0, 0.0, 0.5079], ["Ga", 0.1667, 0.3333, 0.5079], ["Ga", 0.3333, 0.6667, 0.5079], ["Ga", 0.3333, 0.1667, 0.5079], ["Ga", 0.5, 0.5, 0.5079], ["Ga", 0.6667, 0.8333, 0.5079], ["Ga", 0.5, 0.0, 0.5079], ["Ga", 0.6667, 0.3333, 0.5079], ["Ga", 0.8333, 0.6667, 0.5079], ["Ga", 0.8333, 0.1667, 0.5079], ["N", 0.1667, 0.6667, 0.4937], ["N", 0.3333, 1.0, 0.4937], ["N", 0.1667, 0.1667, 0.4937], ["N", 0.3333, 0.5, 0.4937], ["N", 0.5, 0.8333, 0.4937], ["N", 0.5, 0.3333, 0.4937], ["N", 0.6667, 0.6667, 0.4937], ["N", 0.8333, 1.0, 0.4937], ["N", 0.6667, 0.1667, 0.4937], ["N", 0.8333, 0.5, 0.4937], ["N", 0.0, 0.8333, 0.4937], ["N", 1.0, 0.3333, 0.4937], ["Ga", 0.1667, 0.6667, 0.4502], ["Ga", 0.3333, 1.0, 0.4502], ["Ga", 0.1667, 0.1667, 0.4502], ["Ga", 0.3333, 0.5, 0.4502], ["Ga", 0.5, 0.8333, 0.4502], ["Ga", 0.5, 0.3333, 0.4502], ["Ga", 0.6667, 0.6667, 0.4502], ["Ga", 0.8333, 1.0, 0.4502], ["Ga", 0.6667, 0.1667, 0.4502], ["Ga", 0.8333, 0.5, 0.4502], ["Ga", 0.0, 0.8333, 0.4502], ["Ga", 1.0, 0.3333, 0.4502], ["N", 0.0, 0.5, 0.436], ["N", 0.1667, 0.8333, 0.436], ["N", 0.0, 0.0, 0.436], ["N", 0.1667, 0.3333, 0.436], ["N", 0.3333, 0.6667, 0.436], ["N", 0.3333, 0.1667, 0.436], ["N", 0.5, 0.5, 0.436], ["N", 0.6667, 0.8333, 0.436], ["N", 0.5, 0.0, 0.436], ["N", 0.6667, 0.3333, 0.436], ["N", 0.8333, 0.6667, 0.436], ["N", 0.8333, 0.1667, 0.436], ["Ga", 0.0, 0.5, 0.3925], ["Ga", 0.1667, 0.8333, 0.3925], ["Ga", 0.0, 0.0, 0.3925], ["Ga", 0.1667, 0.3333, 0.3925], ["Ga", 0.3333, 0.6667, 0.3925], ["Ga", 0.3333, 0.1667, 0.3925], ["Ga", 0.5, 0.5, 0.3925], ["Ga", 0.6667, 0.8333, 0.3925], ["Ga", 0.5, 0.0, 0.3925], ["Ga", 0.6667, 0.3333, 0.3925], ["Ga", 0.8333, 0.6667, 0.3925], ["Ga", 0.8333, 0.1667, 0.3925], ["N", 0.1667, 0.6667, 0.3783], ["N", 0.3333, 1.0, 0.3783], ["N", 0.1667, 0.1667, 0.3783], ["N", 0.3333, 0.5, 0.3783], ["N", 0.5, 0.8333, 0.3783], ["N", 0.5, 0.3333, 0.3783], ["N", 0.6667, 0.6667, 0.3783], ["N", 0.8333, 1.0, 0.3783], ["N", 0.6667, 0.1667, 0.3783], ["N", 0.8333, 0.5, 0.3783], ["N", 0.0, 0.8333, 0.3783], ["N", 1.0, 0.3333, 0.3783], ["H", 0.3333, 1.0, 0.3557], ["H", 0.1667, 0.1667, 0.3557], ["H", 0.3333, 0.5, 0.3557], ["H", 0.5, 0.8333, 0.3557], ["H", 0.6667, 0.6667, 0.3557], ["H", 0.6667, 0.1667, 0.3557], ["H", 0.8333, 0.5, 0.3557], ["H", 0.0, 0.8333, 0.3557], ["H", 1.0, 0.3333, 0.3557], ["Ga", 0.9968, 0.4997, 0.0019], ["Ga", 0.1686, 0.8385, 0.0013], ["Ga", 0.0002, 0.001, 0.0079], ["Ga", 0.1673, 0.3372, 0.0022], ["Ga", 0.3331, 0.6716, 0.0003], ["Ga", 0.3401, 0.1751, 0.9995], ["Ga", 0.5041, 0.505, 0.9993], ["Ga", 0.6649, 0.8358, 0.0], ["Ga", 0.4992, 0.007, 0.9999], ["Ga", 0.6686, 0.3392, 0.9987], ["Ga", 0.8378, 0.6687, 0.9987], ["Ga", 0.8308, 0.1689, 0.0011], ["N", 0.165, 0.6682, 0.0145], ["N", 0.3334, 0.0061, 0.015], ["N", 0.1681, 0.17, 0.014], ["N", 0.3349, 0.5037, 0.0139], ["N", 0.5, 0.8385, 0.0144], ["N", 0.5017, 0.3398, 0.0149], ["N", 0.6704, 0.6712, 0.0137], ["N", 0.8331, 0.0027, 0.0144], ["N", 0.667, 0.1708, 0.0142], ["N", 0.8347, 0.504, 0.015], ["N", 0.0009, 0.8355, 0.0156], ["N", 0.9996, 0.3339, 0.0153], ["Ga", 0.1667, 0.6667, 0.0578], ["Ga", 0.3339, 0.0011, 0.0578], ["Ga", 0.1692, 0.1685, 0.0585], ["Ga", 0.3349, 0.5014, 0.0576], ["Ga", 0.4999, 0.8343, 0.0575], ["Ga", 0.5009, 0.3346, 0.0575], ["Ga", 0.6673, 0.6668, 0.0571], ["Ga", 0.8314, 0.0, 0.0586], ["Ga", 0.666, 0.1675, 0.0575], ["Ga", 0.8327, 0.5002, 0.0577], ["Ga", 0.9997, 0.8312, 0.0588], ["Ga", 0.9998, 0.3336, 0.0583], ["N", 0.0, 0.5, 0.0719], ["N", 0.1667, 0.8333, 0.0719], ["N", 0.0, 0.0, 0.0719], ["N", 0.1667, 0.3333, 0.0719], ["N", 0.3333, 0.6667, 0.0719], ["N", 0.3333, 0.1667, 0.0719], ["N", 0.5, 0.5, 0.0719], ["N", 0.6667, 0.8333, 0.0719], ["N", 0.5, 0.0, 0.0719], ["N", 0.6667, 0.3333, 0.0719], ["N", 0.8333, 0.6667, 0.0719], ["N", 0.8333, 0.1667, 0.0719], ["Ga", 0.0, 0.5, 0.1154], ["Ga", 0.1667, 0.8333, 0.1154], ["Ga", 0.0, 0.0, 0.1154], ["Ga", 0.1667, 0.3333, 0.1154], ["Ga", 0.3333, 0.6667, 0.1154], ["Ga", 0.3333, 0.1667, 0.1154], ["Ga", 0.5, 0.5, 0.1154], ["Ga", 0.6667, 0.8333, 0.1154], ["Ga", 0.5, 0.0, 0.1154], ["Ga", 0.6667, 0.3333, 0.1154], ["Ga", 0.8333, 0.6667, 0.1154], ["Ga", 0.8333, 0.1667, 0.1154], ["N", 0.1667, 0.6667, 0.1296], ["N", 0.3333, 1.0, 0.1296], ["N", 0.1667, 0.1667, 0.1296], ["N", 0.3333, 0.5, 0.1296], ["N", 0.5, 0.8333, 0.1296], ["N", 0.5, 0.3333, 0.1296], ["N", 0.6667, 0.6667, 0.1296], ["N", 0.8333, 1.0, 0.1296], ["N", 0.6667, 0.1667, 0.1296], ["N", 0.8333, 0.5, 0.1296], ["N", 0.0, 0.8333, 0.1296], ["N", 1.0, 0.3333, 0.1296], ["Ga", 0.1667, 0.6667, 0.1731], ["Ga", 0.3333, 1.0, 0.1731], ["Ga", 0.1667, 0.1667, 0.1731], ["Ga", 0.3333, 0.5, 0.1731], ["Ga", 0.5, 0.8333, 0.1731], ["Ga", 0.5, 0.3333, 0.1731], ["Ga", 0.6667, 0.6667, 0.1731], ["Ga", 0.8333, 1.0, 0.1731], ["Ga", 0.6667, 0.1667, 0.1731], ["Ga", 0.8333, 0.5, 0.1731], ["Ga", 0.0, 0.8333, 0.1731], ["Ga", 1.0, 0.3333, 0.1731], ["N", 0.0, 0.5, 0.1873], ["N", 0.1667, 0.8333, 0.1873], ["N", 0.0, 0.0, 0.1873], ["N", 0.1667, 0.3333, 0.1873], ["N", 0.3333, 0.6667, 0.1873], ["N", 0.3333, 0.1667, 0.1873], ["N", 0.5, 0.5, 0.1873], ["N", 0.6667, 0.8333, 0.1873], ["N", 0.5, 0.0, 0.1873], ["N", 0.6667, 0.3333, 0.1873], ["N", 0.8333, 0.6667, 0.1873], ["N", 0.8333, 0.1667, 0.1873], ["Ga", 0.0, 0.5, 0.2308], ["Ga", 0.1667, 0.8333, 0.2308], ["Ga", 0.0, 0.0, 0.2308], ["Ga", 0.1667, 0.3333, 0.2308], ["Ga", 0.3333, 0.6667, 0.2308], ["Ga", 0.3333, 0.1667, 0.2308], ["Ga", 0.5, 0.5, 0.2308], ["Ga", 0.6667, 0.8333, 0.2308], ["Ga", 0.5, 0.0, 0.2308], ["Ga", 0.6667, 0.3333, 0.2308], ["Ga", 0.8333, 0.6667, 0.2308], ["Ga", 0.8333, 0.1667, 0.2308], ["N", 0.1667, 0.6667, 0.245], ["N", 0.3333, 1.0, 0.245], ["N", 0.1667, 0.1667, 0.245], ["N", 0.3333, 0.5, 0.245], ["N", 0.5, 0.8333, 0.245], ["N", 0.5, 0.3333, 0.245], ["N", 0.6667, 0.6667, 0.245], ["N", 0.8333, 1.0, 0.245], ["N", 0.6667, 0.1667, 0.245], ["N", 0.8333, 0.5, 0.245], ["N", 0.0, 0.8333, 0.245], ["N", 1.0, 0.3333, 0.245], ["H", 0.3333, 1.0, 0.2677], ["H", 0.1667, 0.1667, 0.2677], ["H", 0.3333, 0.5, 0.2677], ["H", 0.5, 0.8333, 0.2677], ["H", 0.6667, 0.6667, 0.2677], ["H", 0.6667, 0.1667, 0.2677], ["H", 0.8333, 0.5, 0.2677], ["H", 0.0, 0.8333, 0.2677], ["H", 1.0, 0.3333, 0.2677], ["O", 0.332, 0.3703, 0.7919], ["O", 0.6567, 0.5451, 0.8997], ["Tm", 0.1155, 0.5017, 0.7513], ["Tm", 0.528, 0.1605, 0.6856], ["O", 0.1823, 0.8661, 0.726], ["Tm", 0.0004, 0.8577, 0.8783], ["O", 0.3485, 0.1929, 0.9593], ["O", 0.502, 0.5139, 0.8419], ["O", 0.2067, 0.8523, 0.7881], ["O", 0.7156, 0.2168, 0.772], ["O", 0.6352, 0.7233, 0.7887], ["Tm", 0.3701, 0.9547, 0.7548], ["O", 0.3042, 0.8274, 0.9113], ["O", 0.0068, 0.0047, 0.6647], ["O", 0.9527, 0.4615, 0.7201], ["O", 0.9911, 0.4786, 0.9603], ["O", 0.8269, 0.1471, 0.664], ["O", 0.6365, 0.8378, 0.7278], ["O", 0.4823, 0.0077, 0.9596], ["Tm", 0.0535, 0.1743, 0.8177], ["O", 0.9229, 0.4822, 0.8388], ["O", 0.5082, 0.5243, 0.9579], ["O", 0.3456, 0.3608, 0.9077], ["O", 0.0257, 0.2961, 0.7819], ["O", 0.3999, 0.1215, 0.7869], ["Tm", 0.8307, 0.9752, 0.6877], ["O", 0.8085, 0.8485, 0.8978], ["Tm", 0.4505, 0.6869, 0.7589], ["Tm", 0.7628, 0.4162, 0.7486], ["Tm", 0.3123, 0.7991, 0.8662], ["O", 0.6344, 0.3025, 0.8441], ["O", 0.8763, 0.1984, 0.8411], ["O", 0.1241, 0.4943, 0.9123], ["Tm", 0.7391, 0.7223, 0.7428], ["Tm", 0.5753, 0.9352, 0.8233], ["O", 0.9571, 0.512, 0.7793], ["O", 0.7866, 0.3251, 0.8924], ["O", 0.3157, 0.1732, 0.8432], ["Tm", 0.322, 0.5238, 0.8252], ["Tm", 0.3091, 0.0138, 0.9347], ["O", 0.5273, 0.0206, 0.7212], ["O", 0.9743, 0.6609, 0.8947], ["Tm", 0.0909, 0.6539, 0.8127], ["Tm", 0.6946, 0.0409, 0.749], ["O", 0.1461, 0.8305, 0.6655], ["Tm", 0.9966, 0.6503, 0.6904], ["Ta", 0.6181, 0.1864, 0.8766], ["O", 0.4804, 0.4865, 0.6644], ["O", 0.2623, 0.6098, 0.7877], ["Tm", 0.0263, 0.4038, 0.8688], ["Tm", 0.6497, 0.4942, 0.6862], ["Tm", 0.6087, 0.689, 0.8695], ["Tm", 0.7116, 0.7051, 0.9354], ["Tm", 0.0909, 0.6681, 0.9329], ["Tm", 0.0751, 0.9112, 0.7588], ["Tm", 0.324, 0.4946, 0.6906], ["Tm", 0.9774, 0.3276, 0.6871], ["Tm", 0.208, 0.2027, 0.8812], ["O", 0.8329, 0.6519, 0.6644], ["Tm", 0.5225, 0.3596, 0.9316], ["O", 0.3307, 0.6775, 0.9594], ["Tm", 0.7953, 0.5225, 0.8692], ["O", 0.5108, 0.8984, 0.7778], ["O", 0.8517, 0.1821, 0.96], ["O", 0.8065, 0.6001, 0.7217], ["O", 0.4968, 0.5416, 0.731], ["O", 0.2166, 0.1324, 0.7368], ["O", 0.497, 0.6938, 0.9073], ["O", 0.9882, 0.2241, 0.9032], ["O", 0.1631, 0.8441, 0.9611], ["O", 0.161, 0.0142, 0.9037], ["O", 0.6722, 0.3394, 0.663], ["Ta", 0.273, 0.0163, 0.8187], ["O", 0.6665, 0.3617, 0.9599], ["O", 0.4838, 0.1736, 0.9024], ["O", 0.1561, 0.8465, 0.8449], ["O", 0.6494, 0.8279, 0.6654], ["O", 0.1199, 0.0311, 0.8005], ["O", 0.4893, 0.9825, 0.6616], ["O", 0.8886, 0.7557, 0.7803], ["O", 0.7274, 0.887, 0.841], ["O", 0.0011, 0.5021, 0.6624], ["O", 0.614, 0.4296, 0.7776], ["O", 0.3163, 0.668, 0.7248], ["Tm", 0.4952, 0.852, 0.936], ["O", 0.4338, 0.9981, 0.8404], ["Tm", 0.8605, 0.3201, 0.8052], ["Tm", 0.4806, 0.8293, 0.6897], ["O", 0.8243, 0.7138, 0.8425], ["O", 0.6623, 0.8452, 0.9595], ["O", 0.8646, 0.9989, 0.7895], ["O", 0.8644, 0.6938, 0.9591], ["O", 0.1538, 0.366, 0.7236], ["Tm", 0.3362, 0.5179, 0.9305], ["Ta", 0.8027, 0.8195, 0.8088], ["Ta", 1.0, 0.3254, 0.9396], ["O", 0.1569, 0.3417, 0.6647], ["O", 0.6273, 0.0195, 0.8802], ["O", 0.5697, 0.3178, 0.7201], ["O", 0.8739, 0.1406, 0.7209], ["O", 0.1864, 0.597, 0.8482], ["O", 0.3455, 0.1508, 0.667], ["Tm", 0.0483, 0.1754, 0.7458], ["O", 0.168, 0.3408, 0.8494], ["Tm", 0.4946, 0.3523, 0.8169], ["O", 0.9318, 0.9206, 0.7272], ["Tm", 0.1667, 0.0046, 0.6904], ["Tm", 0.4225, 0.3359, 0.7508], ["Tm", 0.8384, 0.0405, 0.8777], ["O", 0.0121, 0.0421, 0.8564], ["O", 0.1544, 0.3417, 0.9597], ["O", 0.3387, 0.658, 0.664], ["O", 0.4563, 0.7461, 0.844]]}, "structure_after_r2scan": {"lattice_angstrom": [[9.567, 5.524, 0.0], [-9.567, 5.524, 0.0], [0.0, 0.0, 45.011]], "sites_fractional": [["Ga", 0.0003, 0.4973, 0.6219], ["Ga", 0.1657, 0.8294, 0.6237], ["Ga", 0.003, 0.9978, 0.6221], ["Ga", 0.1662, 0.3301, 0.6229], ["Ga", 0.3325, 0.6615, 0.6234], ["Ga", 0.3373, 0.1635, 0.6246], ["Ga", 0.4975, 0.4951, 0.6221], ["Ga", 0.6647, 0.8273, 0.6225], ["Ga", 0.4989, 0.993, 0.6214], ["Ga", 0.6696, 0.3318, 0.6227], ["Ga", 0.8345, 0.6635, 0.6241], ["Ga", 0.8309, 0.1598, 0.6229], ["N", 0.1684, 0.6651, 0.609], ["N", 0.3322, 0.9961, 0.6091], ["N", 0.1714, 0.1652, 0.6096], ["N", 0.332, 0.4963, 0.6084], ["N", 0.4989, 0.827, 0.6082], ["N", 0.5003, 0.3289, 0.6091], ["N", 0.667, 0.6618, 0.6093], ["N", 0.8338, 0.9947, 0.6088], ["N", 0.6664, 0.1631, 0.6088], ["N", 0.8338, 0.498, 0.6084], ["N", 0.9994, 0.8295, 0.6089], ["N", 0.9981, 0.3281, 0.6088], ["Ga", 0.1674, 0.667, 0.5658], ["Ga", 0.3327, 0.9997, 0.5659], ["Ga", 0.168, 0.167, 0.566], ["Ga", 0.3331, 0.4999, 0.5655], ["Ga", 0.4997, 0.8322, 0.5653], ["Ga", 0.4997, 0.3323, 0.5658], ["Ga", 0.6672, 0.6662, 0.5659], ["Ga", 0.8334, 0.9994, 0.5656], ["Ga", 0.667, 0.1667, 0.5656], ["Ga", 0.8333, 0.5002, 0.5656], ["Ga", 0.9996, 0.8324, 0.5658], ["Ga", 0.9998, 0.3327, 0.5657], ["N", 0.0, 0.5, 0.5514], ["N", 0.1667, 0.8333, 0.5514], ["N", 0.0, 0.0, 0.5514], ["N", 0.1667, 0.3333, 0.5514], ["N", 0.3333, 0.6667, 0.5514], ["N", 0.3333, 0.1667, 0.5514], ["N", 0.5, 0.5, 0.5514], ["N", 0.6667, 0.8333, 0.5514], ["N", 0.5, 0.0, 0.5514], ["N", 0.6667, 0.3333, 0.5514], ["N", 0.8333, 0.6667, 0.5514], ["N", 0.8333, 0.1667, 0.5514], ["Ga", 0.0, 0.5, 0.5079], ["Ga", 0.1667, 0.8333, 0.5079], ["Ga", 0.0, 0.0, 0.5079], ["Ga", 0.1667, 0.3333, 0.5079], ["Ga", 0.3333, 0.6667, 0.5079], ["Ga", 0.3333, 0.1667, 0.5079], ["Ga", 0.5, 0.5, 0.5079], ["Ga", 0.6667, 0.8333, 0.5079], ["Ga", 0.5, 0.0, 0.5079], ["Ga", 0.6667, 0.3333, 0.5079], ["Ga", 0.8333, 0.6667, 0.5079], ["Ga", 0.8333, 0.1667, 0.5079], ["N", 0.1667, 0.6667, 0.4937], ["N", 0.3333, 1.0, 0.4937], ["N", 0.1667, 0.1667, 0.4937], ["N", 0.3333, 0.5, 0.4937], ["N", 0.5, 0.8333, 0.4937], ["N", 0.5, 0.3333, 0.4937], ["N", 0.6667, 0.6667, 0.4937], ["N", 0.8333, 1.0, 0.4937], ["N", 0.6667, 0.1667, 0.4937], ["N", 0.8333, 0.5, 0.4937], ["N", 0.0, 0.8333, 0.4937], ["N", 1.0, 0.3333, 0.4937], ["Ga", 0.1667, 0.6667, 0.4502], ["Ga", 0.3333, 1.0, 0.4502], ["Ga", 0.1667, 0.1667, 0.4502], ["Ga", 0.3333, 0.5, 0.4502], ["Ga", 0.5, 0.8333, 0.4502], ["Ga", 0.5, 0.3333, 0.4502], ["Ga", 0.6667, 0.6667, 0.4502], ["Ga", 0.8333, 1.0, 0.4502], ["Ga", 0.6667, 0.1667, 0.4502], ["Ga", 0.8333, 0.5, 0.4502], ["Ga", 0.0, 0.8333, 0.4502], ["Ga", 1.0, 0.3333, 0.4502], ["N", 0.0, 0.5, 0.436], ["N", 0.1667, 0.8333, 0.436], ["N", 0.0, 0.0, 0.436], ["N", 0.1667, 0.3333, 0.436], ["N", 0.3333, 0.6667, 0.436], ["N", 0.3333, 0.1667, 0.436], ["N", 0.5, 0.5, 0.436], ["N", 0.6667, 0.8333, 0.436], ["N", 0.5, 0.0, 0.436], ["N", 0.6667, 0.3333, 0.436], ["N", 0.8333, 0.6667, 0.436], ["N", 0.8333, 0.1667, 0.436], ["Ga", 0.0, 0.5, 0.3925], ["Ga", 0.1667, 0.8333, 0.3925], ["Ga", 0.0, 0.0, 0.3925], ["Ga", 0.1667, 0.3333, 0.3925], ["Ga", 0.3333, 0.6667, 0.3925], ["Ga", 0.3333, 0.1667, 0.3925], ["Ga", 0.5, 0.5, 0.3925], ["Ga", 0.6667, 0.8333, 0.3925], ["Ga", 0.5, 0.0, 0.3925], ["Ga", 0.6667, 0.3333, 0.3925], ["Ga", 0.8333, 0.6667, 0.3925], ["Ga", 0.8333, 0.1667, 0.3925], ["N", 0.1667, 0.6667, 0.3783], ["N", 0.3333, 1.0, 0.3783], ["N", 0.1667, 0.1667, 0.3783], ["N", 0.3333, 0.5, 0.3783], ["N", 0.5, 0.8333, 0.3783], ["N", 0.5, 0.3333, 0.3783], ["N", 0.6667, 0.6667, 0.3783], ["N", 0.8333, 1.0, 0.3783], ["N", 0.6667, 0.1667, 0.3783], ["N", 0.8333, 0.5, 0.3783], ["N", 0.0, 0.8333, 0.3783], ["N", 1.0, 0.3333, 0.3783], ["H", 0.3333, 1.0, 0.3557], ["H", 0.1667, 0.1667, 0.3557], ["H", 0.3333, 0.5, 0.3557], ["H", 0.5, 0.8333, 0.3557], ["H", 0.6667, 0.6667, 0.3557], ["H", 0.6667, 0.1667, 0.3557], ["H", 0.8333, 0.5, 0.3557], ["H", 0.0, 0.8333, 0.3557], ["H", 1.0, 0.3333, 0.3557], ["Ga", 0.996, 0.5009, 0.0013], ["Ga", 0.1681, 0.8416, 0.0008], ["Ga", 1.0, 0.002, 0.0074], ["Ga", 0.167, 0.3388, 0.0019], ["Ga", 0.3326, 0.6757, 0.999], ["Ga", 0.3399, 0.1768, 0.9995], ["Ga", 0.5038, 0.5072, 0.9995], ["Ga", 0.6643, 0.838, 0.0003], ["Ga", 0.4983, 0.0088, 0.9996], ["Ga", 0.6685, 0.3412, 0.9978], ["Ga", 0.8371, 0.6707, 0.9994], ["Ga", 0.8312, 0.1702, 0.0008], ["N", 0.1642, 0.6703, 0.0139], ["N", 0.3331, 0.0079, 0.015], ["N", 0.1678, 0.1717, 0.0139], ["N", 0.3344, 0.5067, 0.0134], ["N", 0.4989, 0.8401, 0.0143], ["N", 0.5023, 0.3418, 0.0147], ["N", 0.6693, 0.6732, 0.0141], ["N", 0.8334, 0.0044, 0.0145], ["N", 0.6675, 0.1728, 0.0138], ["N", 0.8343, 0.5047, 0.0148], ["N", 0.0013, 0.8375, 0.0158], ["N", 0.9996, 0.3356, 0.0151], ["Ga", 0.1665, 0.6669, 0.0574], ["Ga", 0.3337, 0.0011, 0.0577], ["Ga", 0.1691, 0.1687, 0.0583], ["Ga", 0.3348, 0.502, 0.0572], ["Ga", 0.4993, 0.8343, 0.0573], ["Ga", 0.5012, 0.3348, 0.0573], ["Ga", 0.6671, 0.667, 0.0572], ["Ga", 0.8314, 0.0003, 0.0585], ["Ga", 0.666, 0.1678, 0.0571], ["Ga", 0.8327, 0.5, 0.0575], ["Ga", 1.0, 0.8317, 0.0588], ["Ga", 0.9996, 0.3338, 0.0581], ["N", 0.0, 0.5, 0.0719], ["N", 0.1667, 0.8333, 0.0719], ["N", 0.0, 0.0, 0.0719], ["N", 0.1667, 0.3333, 0.0719], ["N", 0.3333, 0.6667, 0.0719], ["N", 0.3333, 0.1667, 0.0719], ["N", 0.5, 0.5, 0.0719], ["N", 0.6667, 0.8333, 0.0719], ["N", 0.5, 0.0, 0.0719], ["N", 0.6667, 0.3333, 0.0719], ["N", 0.8333, 0.6667, 0.0719], ["N", 0.8333, 0.1667, 0.0719], ["Ga", 0.0, 0.5, 0.1154], ["Ga", 0.1667, 0.8333, 0.1154], ["Ga", 0.0, 0.0, 0.1154], ["Ga", 0.1667, 0.3333, 0.1154], ["Ga", 0.3333, 0.6667, 0.1154], ["Ga", 0.3333, 0.1667, 0.1154], ["Ga", 0.5, 0.5, 0.1154], ["Ga", 0.6667, 0.8333, 0.1154], ["Ga", 0.5, 0.0, 0.1154], ["Ga", 0.6667, 0.3333, 0.1154], ["Ga", 0.8333, 0.6667, 0.1154], ["Ga", 0.8333, 0.1667, 0.1154], ["N", 0.1667, 0.6667, 0.1296], ["N", 0.3333, 1.0, 0.1296], ["N", 0.1667, 0.1667, 0.1296], ["N", 0.3333, 0.5, 0.1296], ["N", 0.5, 0.8333, 0.1296], ["N", 0.5, 0.3333, 0.1296], ["N", 0.6667, 0.6667, 0.1296], ["N", 0.8333, 1.0, 0.1296], ["N", 0.6667, 0.1667, 0.1296], ["N", 0.8333, 0.5, 0.1296], ["N", 0.0, 0.8333, 0.1296], ["N", 1.0, 0.3333, 0.1296], ["Ga", 0.1667, 0.6667, 0.1731], ["Ga", 0.3333, 1.0, 0.1731], ["Ga", 0.1667, 0.1667, 0.1731], ["Ga", 0.3333, 0.5, 0.1731], ["Ga", 0.5, 0.8333, 0.1731], ["Ga", 0.5, 0.3333, 0.1731], ["Ga", 0.6667, 0.6667, 0.1731], ["Ga", 0.8333, 1.0, 0.1731], ["Ga", 0.6667, 0.1667, 0.1731], ["Ga", 0.8333, 0.5, 0.1731], ["Ga", 0.0, 0.8333, 0.1731], ["Ga", 1.0, 0.3333, 0.1731], ["N", 0.0, 0.5, 0.1873], ["N", 0.1667, 0.8333, 0.1873], ["N", 0.0, 0.0, 0.1873], ["N", 0.1667, 0.3333, 0.1873], ["N", 0.3333, 0.6667, 0.1873], ["N", 0.3333, 0.1667, 0.1873], ["N", 0.5, 0.5, 0.1873], ["N", 0.6667, 0.8333, 0.1873], ["N", 0.5, 0.0, 0.1873], ["N", 0.6667, 0.3333, 0.1873], ["N", 0.8333, 0.6667, 0.1873], ["N", 0.8333, 0.1667, 0.1873], ["Ga", 0.0, 0.5, 0.2308], ["Ga", 0.1667, 0.8333, 0.2308], ["Ga", 0.0, 0.0, 0.2308], ["Ga", 0.1667, 0.3333, 0.2308], ["Ga", 0.3333, 0.6667, 0.2308], ["Ga", 0.3333, 0.1667, 0.2308], ["Ga", 0.5, 0.5, 0.2308], ["Ga", 0.6667, 0.8333, 0.2308], ["Ga", 0.5, 0.0, 0.2308], ["Ga", 0.6667, 0.3333, 0.2308], ["Ga", 0.8333, 0.6667, 0.2308], ["Ga", 0.8333, 0.1667, 0.2308], ["N", 0.1667, 0.6667, 0.245], ["N", 0.3333, 1.0, 0.245], ["N", 0.1667, 0.1667, 0.245], ["N", 0.3333, 0.5, 0.245], ["N", 0.5, 0.8333, 0.245], ["N", 0.5, 0.3333, 0.245], ["N", 0.6667, 0.6667, 0.245], ["N", 0.8333, 1.0, 0.245], ["N", 0.6667, 0.1667, 0.245], ["N", 0.8333, 0.5, 0.245], ["N", 0.0, 0.8333, 0.245], ["N", 1.0, 0.3333, 0.245], ["H", 0.3333, 1.0, 0.2677], ["H", 0.1667, 0.1667, 0.2677], ["H", 0.3333, 0.5, 0.2677], ["H", 0.5, 0.8333, 0.2677], ["H", 0.6667, 0.6667, 0.2677], ["H", 0.6667, 0.1667, 0.2677], ["H", 0.8333, 0.5, 0.2677], ["H", 0.0, 0.8333, 0.2677], ["H", 1.0, 0.3333, 0.2677], ["O", 0.3942, 0.4488, 0.7857], ["O", 0.6545, 0.5499, 0.9009], ["Tm", 0.1158, 0.4844, 0.7547], ["Tm", 0.5262, 0.1503, 0.6877], ["O", 0.1739, 0.8342, 0.7254], ["Tm", 0.0096, 0.8664, 0.8792], ["O", 0.3493, 0.1987, 0.9595], ["O", 0.4748, 0.516, 0.8451], ["O", 0.243, 0.8882, 0.7889], ["O", 0.7407, 0.2127, 0.7719], ["O", 0.6656, 0.7008, 0.7873], ["Tm", 0.3511, 0.8468, 0.7521], ["O", 0.3127, 0.841, 0.9101], ["O", 0.0139, 0.0022, 0.6634], ["O", 0.9704, 0.4636, 0.7205], ["O", 0.9949, 0.4801, 0.9596], ["O", 0.8339, 0.1453, 0.6637], ["O", 0.6691, 0.8337, 0.7252], ["O", 0.4806, 0.0138, 0.9596], ["Tm", 0.9984, 0.1682, 0.8171], ["O", 0.9266, 0.5017, 0.84], ["O", 0.5095, 0.5286, 0.9583], ["O", 0.3445, 0.367, 0.9076], ["O", 0.0638, 0.2988, 0.7795], ["O", 0.4114, 0.1705, 0.7914], ["Tm", 0.8393, 0.9745, 0.6872], ["O", 0.8156, 0.8524, 0.8987], ["Tm", 0.4742, 0.6432, 0.7599], ["Tm", 0.7855, 0.4111, 0.7475], ["Tm", 0.33, 0.8253, 0.8644], ["O", 0.6397, 0.3265, 0.8471], ["O", 0.808, 0.1702, 0.8383], ["O", 0.1326, 0.4981, 0.9121], ["Tm", 0.7919, 0.7506, 0.7437], ["Tm", 0.6064, 0.9539, 0.8206], ["O", 0.9563, 0.5044, 0.7812], ["O", 0.7985, 0.3263, 0.8904], ["O", 0.3238, 0.1958, 0.8453], ["Tm", 0.3156, 0.5431, 0.8248], ["Tm", 0.3095, 0.0225, 0.9339], ["O", 0.5188, 0.9935, 0.723], ["O", 0.9923, 0.6718, 0.8958], ["Tm", 0.0875, 0.6688, 0.812], ["Tm", 0.7027, 0.0296, 0.7498], ["O", 0.1484, 0.8257, 0.6645], ["Tm", 0.0036, 0.6475, 0.6912], ["Ta", 0.6181, 0.1779, 0.8761], ["O", 0.4873, 0.4835, 0.6629], ["O", 0.2585, 0.638, 0.7861], ["Tm", 0.0297, 0.4252, 0.8695], ["Tm", 0.65, 0.4931, 0.6885], ["Tm", 0.6056, 0.6907, 0.8701], ["Tm", 0.7115, 0.7107, 0.9365], ["Tm", 0.1162, 0.6767, 0.9335], ["Tm", 0.1205, 0.9354, 0.7578], ["Tm", 0.3329, 0.4879, 0.6901], ["Tm", 0.9874, 0.3254, 0.6872], ["Tm", 0.1979, 0.2188, 0.8802], ["O", 0.8346, 0.6476, 0.6651], ["Tm", 0.5204, 0.3625, 0.9315], ["O", 0.3264, 0.6876, 0.9582], ["Tm", 0.801, 0.5235, 0.8751], ["O", 0.5324, 0.8709, 0.7774], ["O", 0.8567, 0.182, 0.9596], ["O", 0.8197, 0.6, 0.7232], ["O", 0.5076, 0.5188, 0.7265], ["O", 0.248, 0.1401, 0.735], ["O", 0.5012, 0.7013, 0.9081], ["O", 0.9954, 0.2302, 0.9016], ["O", 0.1649, 0.8531, 0.9606], ["O", 0.1653, 0.0329, 0.9026], ["O", 0.6644, 0.3307, 0.6639], ["Ta", 0.2713, 0.0488, 0.8179], ["O", 0.6702, 0.3652, 0.9589], ["O", 0.4941, 0.1804, 0.9025], ["O", 0.1732, 0.8762, 0.8444], ["O", 0.6612, 0.8286, 0.6635], ["O", 0.1316, 0.0678, 0.7981], ["O", 0.4999, 0.9806, 0.662], ["O", 0.9374, 0.7885, 0.784], ["O", 0.7326, 0.882, 0.8418], ["O", 0.002, 0.4969, 0.6624], ["O", 0.6537, 0.4132, 0.7843], ["O", 0.3468, 0.6726, 0.7274], ["Tm", 0.5121, 0.8759, 0.9334], ["O", 0.486, 0.0363, 0.8444], ["Tm", 0.7845, 0.3391, 0.8104], ["Tm", 0.4968, 0.8252, 0.6892], ["O", 0.8245, 0.7053, 0.8442], ["O", 0.6621, 0.8514, 0.9599], ["O", 0.8412, 0.985, 0.7889], ["O", 0.8628, 0.7006, 0.9602], ["O", 0.1627, 0.3671, 0.7219], ["Tm", 0.3403, 0.5265, 0.9312], ["Ta", 0.8152, 0.8144, 0.811], ["Ta", 0.0017, 0.3269, 0.9391], ["O", 0.1636, 0.3392, 0.6636], ["O", 0.631, 0.0197, 0.892], ["O", 0.5895, 0.3134, 0.7219], ["O", 0.8862, 0.1378, 0.721], ["O", 0.19, 0.6191, 0.8479], ["O", 0.3481, 0.1441, 0.6666], ["Tm", 0.0702, 0.1779, 0.7441], ["O", 0.144, 0.3458, 0.8454], ["Tm", 0.5002, 0.3729, 0.8199], ["O", 0.9711, 0.936, 0.7258], ["Tm", 0.1674, 0.996, 0.6894], ["Tm", 0.4466, 0.3211, 0.7528], ["Tm", 0.8326, 0.0368, 0.8807], ["O", 0.0045, 0.0428, 0.8546], ["O", 0.1558, 0.3443, 0.9595], ["O", 0.344, 0.6551, 0.6644], ["O", 0.4646, 0.7629, 0.8424]]}, "definitions": "The barrier for holes is the channel's valence edge less the insulator's, and that for electrons is the insulator's conduction edge less the channel's. By our own rule, the glass's valence edge passes over one filled level for every 20 anions, which in oxides usually puts it 0.2 to 0.7 eV under the highest, and with nitrogen can put it further. Its conduction edge passes over up to as many empty levels that are spread over fewer than ten atoms.", "run_times": ["r²SCAN and HSE06 on the channel's crystal in our DFT code (4 atoms): 11 s on 16 vCPUs (Intel Xeon).", "melt, quench and vibrations of the glass with PET-MAD, 6 runs (99 atoms): 2,076 to 2,192 s each on 4 vCPUs (AMD EPYC).", "r²SCAN relaxation of the glass in our DFT code, 6 runs (99 atoms): 139 to 626 s each on 16 vCPUs (Intel Xeon).", "levels of the glass in our DFT code, once with HSE06 and twice with dielectric-dependent PBE0, 6 runs (99 atoms): 319 to 425 s each on 16 vCPUs (Intel Xeon).", "melt and quench of the insulator on the channel with PET-MAD, 10 runs (281 atoms): 775 to 2,144 s each on 16 vCPUs (AMD EPYC, Intel Xeon).", "r²SCAN relaxation of the stack in our DFT code, 10 runs (371 atoms): 350 to 1,173 s each on 16 vCPUs (AMD EPYC, Intel Xeon)."]}